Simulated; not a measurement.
{"formula": "AgCo2Se4", "space_group": "Fd-3m", "property": "Bader charges", "method": {"name": "r²SCAN, with Bader's analysis of the density", "program": "our DFT code", "known_error": "In our tests on over 100 crystals, our DFT code's and VASP's mean charges of an element differed by 0.01 e in the median, and by about 0.3 e at most, in perchlorates, where our DFT code's match a calculation with all the electrons."}, "notes": ["A Bader charge is not an oxidation state: in a salt it's usually smaller, and in an alloy it also counts how the atoms share the space.", "Our own script averages the atoms' charges, and gives any maximum of the density on a bond between two like atoms of a non-metal or metalloid to those atoms.", "Electrons between the atoms, as in an electride, count as an atom's unless the density has a maximum there."], "values": {"mean_charges_e": {"Ag": 0.31, "Co": 0.58, "Se": -0.37}, "mean_basin_volumes_Å3": {"Ag": 21.7, "Co": 10.6, "Se": 22.7}}, "structure": {"origin_choice": 2, "cell": {"a": 10.229}, "sites": [["Ag", "8a", 0.125, 0.125, 0.125], ["Co", "16d", 0.5, 0.5, 0.5], ["Se", "32e", 0.2678, 0.2678, 0.2678]], "relaxed_in": "r²SCAN", "starting_structure": "a calculated one, made by putting other elements into a structure from the Materials Project or the Crystallography Open Database and relaxing it with the learned potential PET-OMat"}, "ground_state": {"method": "r²SCAN", "program": "our DFT code", "energy_above_hull_meV_per_atom": 5, "magnetic_order": "none"}, "run_times": {"this_property": ["Our DFT code, r²SCAN single point with Bader charges (14 atoms, 7×7×7 k-mesh): 36 s on 4 vCPUs (AMD EPYC)."]}}